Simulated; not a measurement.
{"formula": "MgIr2", "space_group": "P6_3/mmc", "property": "electron–phonon coupling and superconductivity", "method": {"name": "Harmonic phonons and their coupling to the electrons by linear response in r²SCAN, without spin–orbit coupling, and then the isotropic Eliashberg equations, with an assumed μ* of 0.13, the conventional value (arXiv:cond-mat/9604124), which we take at the phonons' root mean square energy", "program": "dft", "known_error": "In our tests on 39 superconductors it gave 0.3 to 5.5 times the measured transition temperature, and typically 1.3 times, on 20 its λ was typically 1.5 times the value inferred from experiment, and a few metals that hardly superconduct, or don't, got transitions of up to 12 K."}, "notes": ["The mesh of phonons stands for a supercell 15 Å wide. The electrons' smearing of 0.4 eV, with which the phonons were calculated, can hide a weak charge-density wave. For the sums over the Fermi surface, the phonons and their coupling were interpolated onto a much denser mesh.", "Spin–orbit coupling is left out, which may matter with Ir.", "Our own script gets the gap at 0 K, which is Δ and not 2Δ, from the isotropic transition by Mitrović's fit, the coherence length from that gap, and the penetration depth from λ and the plasma energy, as means over directions for a crystal without defects."], "caution": "Some of these results are doubtful; see the notes after them.", "structure": {"cell": {"a": 5.166, "c": 8.39}, "sites": [["Mg", "4f", "1/3", "2/3", 0.0695], ["Ir", "2a", 0, 0, 0], ["Ir", "6h", 0.828, 0.656, 0.25]], "relaxed_in": "r²SCAN", "starting_structure": "a measured one from the Crystallography Open Database"}, "values": {"electron_phonon_coupling_lambda": 0.65, "lambda_by_the_element_that_moves": {"Mg": 0.06, "Ir": 0.59}, "three_lowest_branches_share_of_lambda_percent": 21, "most_strongly_coupled_share_of_the_zone_that_gives_half_of_lambda_percent": 42, "superconducting_temperature_K": 2.6, "superconducting_temperature_at_other_mu_star_K": {"0.10": 3.6, "0.16": 1.7}, "superconducting_temperature_anisotropic_K": 3.2, "superconducting_temperature_by_mcmillans_formula_K": 2.8, "superconducting_temperature_by_allen_and_dynes_formula_K": 2.9, "superconducting_gap_meV": 0.4, "gap_spread_percent": 63, "london_penetration_depth_nm": 56, "coherence_length_nm": 130, "sommerfeld_coefficient_with_phonon_enhancement_mJ_per_K2_per_mol_of_formula_units": 9.0, "states_of_both_spins_at_fermi_level_per_eV_per_atom": 0.77, "plasma_energy_eV": 4.6, "root_mean_square_fermi_speed_1e6_m_per_s": 0.41, "coupling_weighted_logarithmic_mean_phonon_energy_meV": 11, "coupling_weighted_root_mean_square_phonon_energy_meV": 14, "lambda_times_mean_square_phonon_energy_meV2": 130, "phonon_energy_below_which_half_of_lambda_lies_meV": 12, "highest_phonon_energy_meV": 34}, "ground_state": {"method": "r²SCAN", "program": "dft", "energy_above_hull_meV_per_atom": 16, "magnetic_order": "none"}, "notes_on_the_results": {"notes": ["The density of states is averaged over much less than 0.1 eV, and a mean over that range differs from it.", "The anisotropic transition temperature is from equations that let the gap vary over the Fermi surface, and follow the density of states away from the Fermi level. At a quarter of that temperature, the middle 90% of the states at the Fermi level have gaps of 0.28 to 0.57 meV, a spread of 63% of their mean.", "With an eighth of the points on the mesh for the Fermi surface, λ comes out within 1%, and the transition within 0.1 K. The density of states on the mesh for the Fermi surface is 7% above the converged one, so λ is probably about as much too high. The figure that is given for the states at the Fermi level is the converged one, and not the mesh's. There were 2 runs, in which the phonons' mesh, the k-points and the Fermi surface's mesh stood for supercells of the following widths. At 15, 31 and 93 Å, the Fermi surface wasn't well resolved, and λ was 0.65. The run at 15, 31 and 124 Å gave this result. The phonons' own mesh wasn't refined. At q = (0.5, 0, 0) and q = (0.5, 0, 0.5) in the reciprocal axes of the cell that is given, where a distortion would double the primitive cell, the phonons are merely interpolated, so an instability there could be missed."]}, "run_times": {"this_property": ["r²SCAN single point, 2 runs (12 atoms): 5 s (75 k-points) and 18 s (600 k-points) on 4 vCPUs (AMD EPYC).", "r²SCAN relaxation (12 atoms, 245 k-points, 3 steps): 7 s on 16 vCPUs (AMD EPYC).", "r²SCAN DFPT electron–phonon coupling with its ground state, Boltzmann resistivity and Eliashberg equations, 2 runs (12 atoms, 144 k-points, 18-point q-mesh): 10 min (3,888-point fine k- and q-mesh) and 12 min (9,216-point fine k- and q-mesh) on 60 vCPUs (Intel Xeon).", "Together these used 22 vCPU-hours."]}}